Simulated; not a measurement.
{"formula": "KCN", "space_group": "Pmmn", "property": "electronic permittivity and Born charges", "method": {"name": "HSE06 perturbation theory, with the ions held, on the structure from r²SCAN", "program": "dft", "known_error": "In our tests of HSE06 on 19 crystals without moments, the electronic permittivity was typically 2% from the measured one, and at worst 35% too low."}, "notes": ["The indices and the reflectance, at normal incidence, hold well below the gap and above the vibrations, and the polarisability is by Clausius and Mossotti's relation. A single permittivity is a mean over directions, and the single index and the reflectance follow from the mean electronic permittivity. The principal indices are listed lowest first, and the birefringence is their spread.", "Tensors have x along a and y in the plane of a and b, and a Born tensor is that of the atom at its site's listed position, with a row for each direction of the field.", "The structure's stability wasn't tested in HSE06.", "The remaining notes are on the crystal's structure and ground state.", "The gap in r²SCAN is typically 20 to 30% too narrow, by our tests."], "values": {"electronic_permittivity": 2.0, "refractive_index": 1.42, "principal_refractive_indices": [1.378, 1.387, 1.48], "birefringence": 0.102, "reflectance_below_the_gap": 0.03, "electronic_polarisability_Å3_per_formula_unit": 4.06, "electronic_permittivity_tensor": [[1.9, 0, 0], [0, 1.92, 0], [0, 0, 2.19]], "born_charges_e": [{"site": "K", "mean": 1.12, "tensor": [[1.11, 0, 0], [0, 1.12, 0], [0, 0, 1.14]]}, {"site": "C", "mean": -0.39, "tensor": [[-0.58, 0, 0], [0, -0.59, 0], [0, 0, 0]]}, {"site": "N", "mean": -0.73, "tensor": [[-0.53, 0, 0], [0, -0.53, 0], [0, 0, -1.13]]}]}, "measured": ["Measured on KCN (Fm-3m): refractive index 1.41 (single crystal, at 589 nm, 298 K).", "Measured on KCN (cubic, Fm-3m): refractive index 1.41 (at 589 nm)."], "structure": {"origin_choice": 2, "cell": {"a": 4.199, "b": 6.085, "c": 5.3}, "sites": [["K", "2a", 0.25, 0.25, 0.225], ["C", "2b", 0.25, 0.75, 0.3593], ["N", "2b", 0.25, 0.75, 0.1387]], "relaxed_in": "r²SCAN", "starting_structure": "a calculated one from the Materials Cloud three-dimensional crystals database, as copied in the data set Massive Atomic Diversity"}, "ground_state": {"method": "r²SCAN", "program": "dft", "energy_above_hull_meV_per_atom": 121, "magnetic_order": "none"}, "run_times": {"this_property": ["HSE06 single point (6 atoms, 24 k-points): 4 s on 16 vCPUs (AMD EPYC).", "HSE06 DFPT permittivity and Born charges with their ground state (6 atoms, 24 k-points, further k-points of its own for the field's response): 11 s on 16 vCPUs (AMD EPYC).", "Together these used 4.0 vCPU-minutes."]}}